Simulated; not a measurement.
{"formula": "InSnSe", "space_group": "P-3m1", "property": "lattice thermal conductivity", "of": {"temperature_K": 300}, "method": {"name": "the phonons' Boltzmann equation with three-phonon, four-phonon and isotope scattering but none by electrons, and wave-like tunnelling between branches, on forces from r²SCAN+rVV10", "program": "The DFT code, phono3py 4.13 and FourPhonon 1.3, with our own scripts for the force constants", "known_error": "In our test of r²SCAN+rVV10 near 300 K on 14 crystals of layers or chains, and none of molecules, it was typically a factor of 1.4 from the measured value, and mostly too high. None of those was a metal or a magnet, or held hydrogen."}, "notes": ["The crystal is taken as perfectly ordered, and any mixing of its elements on one kind of site, as in a solid solution, would usually lower the conductivity, and greatly if their masses differ widely.", "The conductivity is a mean over directions, for the perfect lattice as it is at 0 K, whether or not that survives to this temperature.", "The force constants were fitted to the forces in 124 randomly displaced supercells, without the long-range forces of Born charges, which need a gap.", "Across weak bonds the value is the least sure: in three layered crystals, other random supercells moved it by 11 to 24%, and the ratio of the best direction to the worst by up to 37%.", "The strongest bonds set the cubic forces' share, which says little of a loosely held atom.", "The carriers' medians are weighted by the heat that each mode carries, and that of the free path needn't be the product of the other two. These medians follow whichever modes still carry the heat, so more scattering can raise them.", "The carriers' speed along a direction is only its part that way, and the figures that name no direction are of the mean.", "Branches are counted from the lowest at each wavevector.", "The phonons' mesh has 2,023 wavevectors, and a listed mode's share of the heat is that of all its equivalent wavevectors together. The modes nearest Γ also stand for the longer waves that the mesh misses, so their shares, and those of the lowest frequencies, depend on the mesh. The four-phonon rates are sampled at random, so the lifetime and share of a mode that is scattered mostly that way can be far off.", "Tunnelling between branches is in the conductivity, and is left out of the shares of the heat and of the medians.", "The grains' walls are taken to scatter every phonon. The values by axis within one grain include tunnelling.", "The heat capacity and the diffusivity too are the vibrations' alone.", "The supercells' electrons are smeared by 0.2 eV, which weakens any anomaly that comes from the Fermi surface.", "Wavevectors q are in the reciprocal axes of the conventional cell.", "The values leave out spin–orbit coupling."], "caution": "Some of these results are doubtful; see the notes after them.", "values": {"conductivity_W_per_m_K": 4.2, "conductivity_by_axis_W_per_m_K": {"a": 5.6, "b": 5.6, "c": 1.3}, "isotopically_pure_conductivity_W_per_m_K": 4.2, "conductivity_in_100_nm_grains_W_per_m_K": 2.7, "conductivity_by_axis_within_one_100_nm_grain_W_per_m_K": {"a": 3.7, "b": 3.7, "c": 0.57}, "frequency_below_which_heat_is_carried_in_100_nm_grains_cm-1": {"50%": 45, "90%": 72}, "percent_of_heat_by_the_lowest_three_branches_in_100_nm_grains": 46, "lattice_thermal_diffusivity_mm2_per_s": 3.3, "isochoric_heat_capacity_MJ_per_m3_K": 1.27, "heat_carriers": {"median_free_path_nm": 34, "median_speed_km_per_s": 1.5, "median_lifetime_ps": 21, "percent_of_heat_capacity_that_carries_half_the_heat": 3.3}, "heat_carriers_along_the_best_direction": {"median_speed_km_per_s": 1.2, "median_lifetime_ps": 20, "percent_of_heat_capacity_that_carries_half_the_heat": 2.4}, "heat_carriers_along_the_worst_direction": {"median_speed_km_per_s": 1.1, "median_lifetime_ps": 97, "percent_of_heat_capacity_that_carries_half_the_heat": 0.1}, "frequency_below_which_heat_is_carried_cm-1": {"50%": 34, "90%": 68}, "percent_of_heat_by_frequency_cm-1": {"0 to 10": 6, "10 to 20": 17, "20 to 30": 19, "30 to 40": 16, "40 to 50": 9, "50 to 60": 13, "60 to 70": 12, "70 to 80": 3, "over 80": 5}, "percent_of_heat_by_branch": {"1": 20, "2": 21, "3": 18, "4": 10, "5": 10, "6": 7, "7 to 18": 14}, "modes_that_carry_the_most_heat": [{"branch": 3, "at": "q = (1/17, 0, 0)", "equivalent_wavevectors": 6, "frequency_cm-1": 18, "speed_km_per_s": 3.3, "lifetime_ps": 83, "percent_of_heat": 3.0}, {"branch": 2, "at": "q = (1/17, 0, 0)", "equivalent_wavevectors": 6, "frequency_cm-1": 9, "speed_km_per_s": 1.7, "lifetime_ps": 270, "percent_of_heat": 2.6}, {"branch": 3, "at": "q = (0, 1/17, 1/7)", "equivalent_wavevectors": 6, "frequency_cm-1": 21, "speed_km_per_s": 3.1, "lifetime_ps": 71, "percent_of_heat": 1.8}, {"branch": 1, "at": "q = (1/17, 0, 0)", "equivalent_wavevectors": 6, "frequency_cm-1": 8, "speed_km_per_s": 1.6, "lifetime_ps": 200, "percent_of_heat": 1.6}, {"branch": 3, "at": "q = (0, 0, 1/7)", "equivalent_wavevectors": 2, "frequency_cm-1": 11, "speed_km_per_s": 2.6, "lifetime_ps": 280, "percent_of_heat": 1.6}, {"branch": 2, "at": "q = (1/17, 0, 1/7)", "equivalent_wavevectors": 6, "frequency_cm-1": 11, "speed_km_per_s": 1.6, "lifetime_ps": 200, "percent_of_heat": 1.5}, {"branch": 3, "at": "q = (1/17, 0, 1/7)", "equivalent_wavevectors": 6, "frequency_cm-1": 20, "speed_km_per_s": 3.0, "lifetime_ps": 58, "percent_of_heat": 1.4}, {"branch": 2, "at": "q = (0, 1/17, 1/7)", "equivalent_wavevectors": 6, "frequency_cm-1": 11, "speed_km_per_s": 1.6, "lifetime_ps": 190, "percent_of_heat": 1.3}], "heat_capacity_weighted_anharmonic_linewidth_percent_of_frequency": 1.5, "cubic_forces_at_classical_thermal_displacements_percent_of_harmonic": 20, "four_phonon_percent_of_heat_carrying_phonons_scattering": 18, "tunnelling_percent_of_conductivity": 1}, "structure": {"cell": {"a": 4.276, "c": 11.943}, "sites": [["In", "2d", "1/3", "2/3", 0.2177], ["Sn", "2d", "1/3", "2/3", 0.4517], ["Se", "2d", "1/3", "2/3", 0.8747]], "relaxed_in": "r²SCAN+rVV10", "starting_structure": "a calculated one from the Alexandria database"}, "ground_state": {"method": "r²SCAN+rVV10", "program": "dft", "energy_above_hull_meV_per_atom": 86, "magnetic_order": "none"}, "notes_on_the_results": {"notes": ["In r²SCAN+rVV10 the crystal has no gap, or one of under 0.1 eV. Heat that electrons carry, which is most of a good metal's, is left out, and so is their scattering of phonons. In our test, InAs, InSb and black phosphorus, whose calculated gaps are under 0.1 eV, came within 13% of their measured conductivities. Cu, TiC and θ-TaN came within 15% of the lattice's part in published calculations that have that scattering, but W was 4 times as high. Al was about 2 to 3.5 times as high as published even without it. TiN, HfN, TaC and NbC, which were checked for their high values, were 4 to 9 times as high as published lattice parts.", "The conductivity would be 28% higher without four-phonon scattering, and 7% lower in the relaxation-time approximation.", "Our own correction for the longest sound waves, which phono3py's mesh samples poorly, gives 8% of the conductivity.", "By the fitted force constants, the lowest optical mode at Γ is 33 cm⁻¹, moving the atoms mostly perpendicular to c, with 62% of its kinetic energy on Sn, 24% on In and 14% on Se; and the lowest mode of the waves that double the cell, at M, is 14 cm⁻¹, moving the atoms mostly perpendicular to c, with 97% of its kinetic energy on Sn. Under 40 cm⁻¹ the fit can be off by tens of cm⁻¹, and can hide a weak instability. A mode can be low because its atoms are heavy, so these shares needn't show which atom is held most loosely.", "A separate calculation of its harmonic spectrum, by frozen waves, found no imaginary mode at its own wavevectors."]}, "run_times": {"this_property": ["Drawing of randomly displaced supercells: 1 s on 4 vCPUs (Intel Xeon).", "r²SCAN+rVV10 single point, 128 runs: from 10 s (18 atoms, 36 k-points) to 40 s (30 atoms, 48 k-points) on 16 vCPUs (AMD EPYC), summing to 38 min.", "phono3py and FourPhonon, phonon Boltzmann transport with three-phonon scattering and randomly sampled four-phonon processes, after a fit of force constants to given forces (6 atoms, 2,023 three-phonon q-points): 2.1 min on 16 vCPUs (Intel Xeon).", "Together these used 11 vCPU-hours."]}}